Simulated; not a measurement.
{"formula": "MoSeS", "space_group": "R3m", "property": "point defect", "of": {"defect": "S on Mo's site"}, "method": {"name": "r²SCAN+rVV10 supercell at one k-point, searched from several starting structures in PBEsol, corrected for its size, and set against HSE06's band edges", "program": "VASP 6.6.1, with our DFT code for the band edges and the permittivity, and pydefect 0.10.1 for the correction", "known_error": "This sort of defect wasn't checked systematically, but donors' levels deeper than 0.1 eV were 0.4 eV from measured ones on average, and anion vacancies' 0.6 eV; formation energies were 0.5 eV off for Schottky and Frenkel pairs, nearly all in halides, and a like calculation of neutral oxygen vacancies was 0.8 eV off."}, "notes": ["Charges from +2 to −4 were calculated, in a supercell of 48 atoms whose images lie 9.8 Å apart. There, at one mean-value k-point, away from Γ, VASP relaxed 27 defect structures with PBEsol, and then, with r²SCAN+rVV10, the best at each charge that the defect held. A relaxation stops, often at its first step in the second functional, once it is predicted to gain under 4 meV more in the first or 8 meV in the second, and that gain is counted. One that runs out of steps may have up to 50 meV left. The size correction (after Kumagai and Oba) uses a static permittivity of 6.6 to 16.0 by axis.", "Only the nearest neighbours are listed, so longer bonds may be left out."], "caution": "Some of these results are doubtful; see the notes after them.", "values": {"host_band_gap_eV": 1.38, "stable_charges": [0, -1, -2], "transition_levels": [{"charges": "0/-1", "above_valence_band_eV": 0.63, "below_conduction_band_eV": 0.75}, {"charges": "-1/-2", "above_valence_band_eV": 1.15, "below_conduction_band_eV": 0.23}], "formation_energy_with_fermi_level_at_valence_band_top_eV": {"+1": 3.9, "0": 3.73, "-1": 4.36, "-2": 5.51, "-3": 7.21}, "formation_energy_with_fermi_level_in_mid_gap_eV": 3.68, "growth_for_these_energies": {"favours_the_defect": "most", "chemical_potentials_from_elements_at_0_K_eV": {"S": -0.35, "Mo": -2.27}, "in_equilibrium_with": ["the phases into which the crystal would decompose, in its place", "elemental Se", "solid MoS₂ from the Materials Project"]}, "opposite_growth": {"chemical_potentials_from_elements_at_0_K_eV": {"S": -1.49, "Mo": 0.0}, "in_equilibrium_with": ["the phases into which the crystal would decompose, in its place", "elemental Mo", "solid Mo₃Se₄S₂ from our own calculations"], "adds_to_formation_energy_eV": 3.4}, "unpaired_electrons": {"0": 0, "-1": 1, "-2": 0}, "capture_of_a_carrier": {"charge_before": 0, "captures": "electron", "zero_phonon_line_eV": 0.75, "relaxation_energy_eV": 0.03, "mean_phonon_energy_meV": null, "huang_rhys_factor": null, "classical_barrier_to_nonradiative_capture_eV": null, "emission_peak_if_radiative_eV": 0.71, "emission_width_at_300_K_eV": 0.1}}, "structure": {"cell": {"a": 3.241, "c": 19.07}, "sites": [["Mo", "3a", 0, 0, 0], ["Se", "3a", 0, 0, 0.2447], ["S", "3a", 0, 0, 0.4131]], "relaxed_in": "r²SCAN+rVV10", "starting_structure": "a calculated one from the Open Quantum Materials Database"}, "ground_state": {"method": "r²SCAN+rVV10", "program": "our DFT code", "energy_above_hull_meV_per_atom": 7, "magnetic_order": "none"}, "notes_on_the_results": {"notes": ["Aligned by the mean electrostatic potential, HSE06's valence-band top lies 0.24 eV below r²SCAN+rVV10's, and its conduction-band bottom 0.19 eV above r²SCAN+rVV10's, whose gap is 0.94 eV with the supercell's settings. Unless it is said below, a deep level stays put while those edges move, so its depth changes by that edge's shift.", "No positive state was found to be stable in the gap (though the crossing (+1/0) lies only 0.16 eV inside the valence band).", "At a charge of 0, it has 2 S at 2.32 Å, 2 Se at 2.43 Å and 2 Mo at 2.62 Å, where Mo had 3 S at 2.41 Å and 3 Se at 2.52 Å (of which 1 Se is now 3.25 Å away and 1 S is now 3.18 Å away), and lies 0.8 Å off the site. At a charge of −1, with one unpaired electron and 65% of the atoms' spin on two Mo, it has 2 S at 2.34 Å, 2 Se at 2.43 Å and 2 Mo at 2.62 Å, where Mo had 3 S at 2.41 Å and 3 Se at 2.52 Å (of which 1 Se is now 3.27 Å away and 1 S is now 3.16 Å away), and lies 0.8 Å off the site. At a charge of −2, it has 2 S at 2.33 Å, 2 Se at 2.45 Å and 2 Mo at 2.62 Å, where Mo had 3 S at 2.41 Å and 3 Se at 2.52 Å (of which 1 Se is now 3.27 Å away and 1 S is now 3.16 Å away), and lies 0.8 Å off the site.", "These energies put the crystal 7 meV per atom above its competing phases of other formulas, which is within the functional's error, so it is taken as level with them, which narrows the chemical potentials' range or fixes them.", "At a charge of 0 the defect can capture an electron from the conduction-band bottom, which frees 0.75 eV. The atoms then move, by 0.8 amu^½ Å in mass-weighted distance, and give 0.03 eV to phonons, so the emission peaks at 0.71 eV. They relax too little within the cell for the phonons' energy to be told from noise, but by a classical estimate the band is 0.10 eV wide at half its height at 300 K. As it came, that energy is 33 meV, for a Huang–Rhys factor of 1.0, which is only for information. The two states' parabolas cross 3.8 eV up, which is the classical barrier to capture without light. Any error in HSE06's gap passes into these energies. With so little relaxation the barrier can't be told from noise either. In our tests in GaN, this method's emission peaks were 0.15 to 0.9 eV too low.", "That near the conduction-band bottom, and at so high a charge, (−1/−2) may not lie in the gap at all, given the error of the correction for the cell's size. Not every starting structure settled in the search for a distortion that traps a hole at a charge of −2, so a lower state at a charge of −1 may have been missed.", "These numbers aren't settled, and are only for information. With the Fermi level at the valence-band top, the formation energy came out at 4.89 eV at a charge of +2.", "With the Fermi level at the valence-band top, the formation energy is 9.80 eV at a charge of −4. By these runs that charge is never stable, and in a larger cell the defect may not keep it.", "The remaining notes are on the crystal's structure and ground state.", "At its size, the gap in r²SCAN+rVV10 is typically 20 to 40% too narrow, by our tests, and can be under half the real one."]}, "run_times": {"this_property": ["Our DFT code, r²SCAN single point, 2 runs (3 atoms): 3 s (196 k-points) and 4 s (722 k-points) on 4 vCPUs (AMD EPYC).", "Our DFT code, r²SCAN single point with band energies, 3 runs (3 atoms): from 4 s (196 k-points, bands at 37 k-points) to 6 s (432 k-points, bands at 4 k-points) on 4 vCPUs (AMD EPYC), summing to 16 s.", "Our DFT code, HSE06 single point with band energies (3 atoms, 432 k-points, bands at 3 k-points): 39 s on 16 vCPUs (AMD EPYC).", "Our DFT code, r²SCAN DFPT Γ-point phonons, permittivity and Born charges with their ground state (3 atoms, 338 k-points, further k-points of its own for the field's response): 28 s on 4 vCPUs (AMD EPYC).", "pydefect, finite-size charge corrections, 29 runs: 2 to 3 s each on 4 vCPUs (AMD EPYC), summing to 64 s.", "Its runs, timed or not, include those on the perfect crystal, and any on an element, but not those behind its hull of competing phases."]}}